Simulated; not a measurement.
{"formula": "CaNiTi2O6", "space_group": "C2/c", "property": "band gap", "method": {"name": "HSE06, without phonons or spin–orbit coupling", "program": "dft", "known_error": "In our tests on 44 magnetic insulators of 3d metals, HSE06 missed the measured gap, mostly an edge of absorption, by 0.7 eV on average, and was usually too wide."}, "notes": ["The least direct gap is taken within one spin.", "HSE06's band edges were sought on its k-mesh, at points where the ground state's bands lie at or near their edges, and where its own levels pointed to a narrower gap. So a place that symmetry doesn't fix is usually taken from those bands, and is only rough.", "Excitations within a partly filled d shell can absorb light far below this gap.", "Coordinates of k are in the reciprocal axes of the conventional cell.", "The remaining notes are on the crystal's structure and ground state.", "r²SCAN+U can choose the wrong magnetic order, or give one to a crystal that really has none."], "caution": "The crystal's structure or ground state is in some doubt; see the notes after the results.", "structure": {"cell": {"a": 10.968, "b": 8.862, "c": 5.397, "beta": 113.33}, "sites": [["Ca", "4e", 0, 0.1874, 0.25], ["Ni", "4e", 0, 0.5726, 0.25], ["Ti", "8f", 0.2311, 0.103, 0.8646], ["O", "8f", 0.1048, 0.4045, 0.1596], ["O", "8f", 0.1373, 0.0046, 0.0466], ["O", "8f", 0.1532, 0.2822, 0.7548]], "relaxed_in": "r²SCAN+U (U = 2.4 eV on Ni and 1.4 eV on Ti)", "starting_structure": "a calculated one from the Open Quantum Materials Database"}, "values": {"band_gap_eV": 4.32, "gap_type": "indirect, but nearly direct", "valence_top_at": "near k = (0.44, 0.03, −0.01)", "conduction_bottom_at": "zone-boundary point k = (0.5, 0.5, 0)", "least_direct_gap_eV": 4.34, "least_direct_gap_at": "zone-boundary point k = (0.5, 0.5, 0)", "sizes_of_the_largest_moments_within_atomic_spheres_μB": {"Ni": 1.7}}, "ground_state": {"method": "r²SCAN+U", "program": "dft", "energy_above_hull_meV_per_atom": 63, "band_gap_eV": 3.27, "magnetic_order": "ferromagnetic", "kind_of_order_is_decided_in_this_method": false}, "notes_on_the_results": {"notes": ["Both edges belong to the majority spin.", "The remaining notes are on the crystal's structure and ground state.", "The crystal's relaxation moved far from the starting structure.", "The magnetic order is undecided, since the lowest states are too close to rank with confidence."]}, "run_times": {"this_property": ["HSE06 single point with band energies (20 atoms, 30 k-points, bands at 7 k-points, spin-polarised): 54 s on 16 vCPUs (AMD EPYC)."]}}